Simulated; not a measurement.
{"formula": "BaZrS3", "space_group": "Pnma", "property": "point defect", "of": {"defect": "N on S's site", "site": ["S", "4c", 0.4951, 0.25, 0.5633]}, "method": {"name": "r²SCAN+rVV10 supercell at one k-point, searched from several starting structures in PBEsol, corrected for its size, and set against HSE06's band edges", "program": "VASP 6.6.1, with our DFT code for the band edges and the permittivity, and pydefect 0.10.1 for the correction", "known_error": "Twenty-four acceptors' levels were 0.26 eV from measured ones on average, and mostly too deep; formation energies were 0.5 eV off for Schottky and Frenkel pairs, nearly all in halides, and a like calculation of neutral oxygen vacancies was 0.8 eV off."}, "notes": ["Charges from +3 to −1 were calculated, in a supercell of 60 atoms whose images lie 10.0 Å apart. There, at one mean-value k-point, away from Γ, VASP relaxed 17 defect structures with PBEsol, and then, with r²SCAN+rVV10, the best at each charge that the defect held. A relaxation stops, often at its first step in the second functional, once it is predicted to gain under 4 meV more in the first or 8 meV in the second, and that gain is counted. One that runs out of steps may have up to 50 meV left. The size correction (after Kumagai and Oba) uses a static permittivity of 59 to 66 by axis. Of two sites it is on the one that is lowest at a charge of −1, by 0.08 eV in PBEsol. Its other charges were started only there, and on another site its levels may differ.", "The remaining notes are on the crystal's structure and ground state.", "The gap in r²SCAN+rVV10 is typically 20 to 30% too narrow, by our tests."], "caution": "Some of these results are doubtful; see the notes after them.", "values": {"host_band_gap_eV": 1.81, "stable_charges": [3, 2, 1, -1], "transition_levels": [{"charges": "+3/+2", "above_valence_band_eV": 0.6, "below_conduction_band_eV": 1.21}, {"charges": "+2/+1", "above_valence_band_eV": 0.67, "below_conduction_band_eV": 1.13}, {"charges": "+1/-1", "above_valence_band_eV": 0.91, "below_conduction_band_eV": 0.9}], "formation_energy_with_fermi_level_at_valence_band_top_eV": {"+3": -0.06, "+2": 0.54, "+1": 1.21, "0": 2.33, "-1": 3.02}, "formation_energy_with_fermi_level_in_mid_gap_eV": 2.12, "growth_for_these_energies": {"favours_the_defect": "most", "chemical_potentials_from_elements_at_0_K_eV": {"N": -1.03, "S": -1.2}, "in_equilibrium_with": ["N₂ gas at 1000 K and 1 bar", "solid Ba₃Zr₂S₇ from the Materials Project", "solid Zr₂N₂S from the Materials Project"]}, "unpaired_electrons": {"+3": 0, "+2": 1, "+1": 0, "-1": 0}, "capture_of_a_carrier": {"charge_before": 0, "captures": "electron", "zero_phonon_line_eV": 1.12, "relaxation_energy_eV": 0.45, "mean_phonon_energy_meV": 27, "huang_rhys_factor": 16.6, "classical_barrier_to_nonradiative_capture_eV": 0.24, "emission_peak_if_radiative_eV": 0.66, "emission_width_at_300_K_eV": 0.38}}, "structure": {"cell": {"a": 7.098, "b": 9.993, "c": 7.011}, "sites": [["Ba", "4c", 0.0467, 0.25, 0.4902], ["Zr", "4a", 0, 0, 0], ["S", "4c", 0.4951, 0.25, 0.5633], ["S", "8d", 0.2105, 0.533, 0.7105]], "relaxed_in": "r²SCAN+rVV10", "starting_structure": "a calculated one from the Materials Project"}, "ground_state": {"method": "r²SCAN+rVV10", "program": "our DFT code", "energy_above_hull_meV_per_atom": 0, "magnetic_order": "none"}, "notes_on_the_results": {"notes": ["Aligned by the mean electrostatic potential, HSE06's valence-band top lies 0.35 eV below r²SCAN+rVV10's, and its conduction-band bottom 0.13 eV above r²SCAN+rVV10's, whose gap is 1.33 eV with the supercell's settings. Unless it is said below, a deep level stays put while those edges move, so its depth changes by that edge's shift.", "The level (+1/−1) takes more than one electron at once (negative U), and there the charge 0 lies 0.21 eV higher.", "At a charge of −1, it has 2 Zr at 2.02 Å and 2 Ba at 3.10 Å, where S had 2 Zr at 2.54 Å and 2 Ba at 3.15 to 3.22 Å. At a charge of +1, it has 2 Zr at 1.94 to 1.99 Å and 2 Ba at 2.99 to 3.25 Å, where S had 2 Zr at 2.54 Å and 2 Ba at 3.15 to 3.22 Å, and one S atom has moved 1.6 Å off its site, and two S have formed a bond of 2.10 Å. At a charge of +2, with one unpaired electron and 63% of the atoms' spin on two S, it has 2 Zr at 1.95 to 1.98 Å and 2 Ba at 3.07 to 3.20 Å, where S had 2 Zr at 2.54 Å and 2 Ba at 3.15 to 3.22 Å, and lies 0.3 Å off the site, and one S atom has moved 1.4 Å off its site, and two S have formed a bond of 2.05 Å. At a charge of +3, it has 2 Zr at 1.95 Å and 2 Ba at 3.03 to 3.33 Å, where S had 2 Zr at 2.54 Å and 2 Ba at 3.15 to 3.22 Å, and lies 0.3 Å off the site, and one S atom has moved 1.8 Å off its site, and two S have formed a bond of 2.07 Å.", "At a charge of 0 the defect can capture an electron from the conduction-band bottom, which frees 1.12 eV. The atoms then move, by 3.5 amu^½ Å in mass-weighted distance, and give 0.45 eV to phonons, so the emission peaks at 0.66 eV. Of that relaxation, 0.15 eV is the correction for the cell's size, mostly for the ions' polarisation beyond it. The motion and its forces are only those within the cell. By the forces that set off that motion, the phonons' mean energy is 27 meV, and so the Huang–Rhys factor is 17. That makes the band 0.26 eV wide at half its height in the cold, and 0.38 eV at 300 K. The two states' parabolas cross 0.24 eV up, which is the classical barrier to capture without light. Any error in HSE06's gap passes into these energies. This capture is at the level (0/−1), 0.69 eV above the valence-band top and 1.12 eV below the conduction-band bottom. That isn't among the levels above, since the state at a charge of 0 misses being stable by 0.21 eV where it comes nearest. In that state, with one unpaired electron and 66% of the atoms' spin on two S, it has 2 Zr at 2.00 Å and 2 Ba at 3.12 Å, where S had 2 Zr at 2.54 Å and 2 Ba at 3.15 to 3.22 Å. Stiff modes rule the phonons' mean energy, so the Huang–Rhys factor is a lower bound. In our tests in GaN, this method's emission peaks were 0.15 to 0.9 eV too low.", "Not every starting structure settled in the search for a distortion that traps an electron at a charge of +1, so a lower state at a charge of 0 may have been missed.", "These further numbers aren't settled. At a charge of 0 the search for a trapped electron found one that is bound by 0.55 eV, but its level reached the gap's other edge, where this method can't follow it. The distortion that traps the electron costs 0.85 eV, so that its light would peak at 0.41 eV.", "N₂ is taken as no richer than at 1000 K and 1 bar, and all else is at 0 K. With the Fermi level less than 0.02 eV above the valence-band top its energy is below zero, so it would form until it had pushed the Fermi level back.", "The charge +2 is stable by only 0.04 eV, which is within this method's error, so it may not be stable at all. Only the nearest neighbours are listed, so longer bonds may be left out."]}, "run_times": {"this_property": ["Our DFT code, r²SCAN single point, 2 runs (20 atoms): 14 s (24 k-points) and 29 s (90 k-points) on 4 vCPUs (Intel Xeon 6975P-C).", "Our DFT code, r²SCAN single point with band energies, 4 runs (20 atoms): from 12 s (32 k-points, bands at 4 k-points) to 36 s (24 k-points, bands at 57 k-points) on 4 vCPUs, summing to 1.8 min.", "Our DFT code, HSE06 single point with band energies (20 atoms, 32 k-points, bands at 4 k-points): 2.2 min on 32 vCPUs (AMD EPYC).", "Our DFT code, r²SCAN DFPT Γ-point phonons, permittivity and Born charges with their ground state (20 atoms, 72 k-points, further k-points of its own for the field's response): 2.7 min on 16 vCPUs (AMD EPYC).", "pydefect, finite-size charge corrections, 26 runs: 2 to 6 s each on 4 vCPUs (AMD EPYC), summing to 94 s.", "Its runs, timed or not, include those on the perfect crystal, and any on an element, but not those behind its hull of competing phases."]}}